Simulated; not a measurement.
{"formula": "Cs3ReH8", "space_group": "I-42m", "property": "relaxed structure and formation energy", "method": {"name": "r²SCAN", "program": "dft", "known_error": "On compounds other than oxides and halides in our tests, it missed measured formation enthalpies by 0.06 eV per atom and volumes by 1.6% on average. Its competing phases and elements may have used any of our builds. Put on one zero, their energies agreed within 0.13 meV per atom in nine of ten, but about one magnetic run in fifty ended in another state."}, "notes": ["A learned potential took the relaxation's first steps, and DFT finished it. No distortion of lower symmetry was looked for, except any that an order of spins or orbitals brings, so the crystal may be unstable against one.", "The values with spin–orbit coupling rest on a further run, with no atom moved. All the others leave it out.", "The hull is built from a list of measured and predicted phases of these elements, in the same method. Most of those were relaxed by a learned potential and then loosely by DFT, which in a few left the potential's cell as it was.", "In our tests the cohesive energies of 22 transition metals missed by 0.4 eV per atom on average, and a compound carries its elements' errors in proportion.", "The formation energy leaves out zero-point energy, which matters with so much hydrogen.", "A label such as Cs1 counts that element's sites, in the structure's order.", "The formation energy is relative to bcc Cs, hcp Re and H₂ molecules.", "Our list of phases has no other structure of this formula, so none was compared.", "The gap in r²SCAN is typically 20 to 30% too narrow, by our tests."], "structure": {"cell": {"a": 6.891, "c": 8.612}, "sites": [["Cs", "2a", 0, 0, 0], ["Cs", "4d", 0, 0.5, 0.25], ["Re", "2b", 0, 0, 0.5], ["H", "8i", 0.1, 0.1, 0.338], ["H", "8i", 0.173, 0.173, 0.5512]], "relaxed_in": "r²SCAN", "before_relaxation": {"source": "a guess, made by putting other elements into another crystal's structure, and relaxing or resizing it with learned potentials", "space_group": "I-42m", "cell": {"a": 6.869, "c": 8.598}, "sites": [["Cs", "2a", 0, 0, 0], ["Cs", "4d", 0, 0.5, 0.25], ["Re", "2b", 0, 0, 0.5], ["H", "8i", 0.1025, 0.1025, 0.34], ["H", "8i", 0.1725, 0.1725, 0.5551]]}}, "values": {"formation_energy_eV_per_atom": -0.307, "energy_above_hull_meV_per_atom": 0, "cohesive_energy_eV_per_atom": 2.66, "band_gap_eV": 2.18, "gap_is_direct": false, "least_direct_gap_eV": 2.2, "density_g_per_cm3": 4.82, "volume_Å3_per_atom": 17.04, "magnetic_order": "none", "formation_energy_with_spin_orbit_eV_per_atom": -0.301, "band_gap_with_spin_orbit_eV": 2.19, "least_direct_gap_with_spin_orbit_eV": 2.23, "dimensions_of_bonding": 3, "is_polar": false, "nearest_neighbours_Å": {"Re–H": 1.7, "Cs–H": 2.94}, "neighbours": {"Cs1": "8 H (4 at 3.07 and 4 at 3.22 Å)", "Cs2": "8 H (4 at 2.94 and 4 at 3.07 Å)", "Re": "8 H (4 at 1.70 and 4 at 1.74 Å) [ReH₈ triangular dodecahedron]", "H1": "1 Re at 1.70 Å and 3 Cs (2 at 2.94 and 1 at 3.07 Å)", "H2": "1 Re at 1.74 Å and 3 Cs (2 at 3.07 and 1 at 3.22 Å)"}, "lowest_mixture_of_other_formulas": [{"formula": "Cs2ReH9", "space_group": "P-62m", "share_of_atoms": 0.714, "formation_energy_eV_per_atom": -0.325, "structure_is_by_analogy": true}, {"formula": "CsH", "space_group": "Fm-3m", "share_of_atoms": 0.262, "formation_energy_eV_per_atom": -0.26, "structure_is_from": "the Materials Project"}, {"formula": "Re", "share_of_atoms": 0.024}], "energy_above_that_mixture_meV_per_atom": -7}, "notes_on_the_results": {"notes": ["The relaxed crystal is itself among the listed phases, one built by analogy with a form of Rb₃ReH₈.", "No moments survive from a start with parallel spins.", "The band gap is indirect, from Γ to a point near k = (0, 0, 0.57). The least direct gap lies at Γ. Here k is in the reciprocal axes of the conventional cell."]}, "run_times": {"relaxation_and_ground_state": ["The learned potential PET-MAD, first guess at the structure, which DFT may not use (12 atoms): 7 s on 4 vCPUs (AMD EPYC).", "r²SCAN single point, 3 runs (12 atoms): from 5 s (3×3×3 k-mesh) to 15 s (75 k-points, spin-polarised) on 4 vCPUs (Intel Xeon), summing to 33 s.", "r²SCAN relaxation (12 atoms, 75 k-points, 5 steps): 13 s on 4 vCPUs (Intel Xeon).", "r²SCAN single point with band energies, 2 runs (12 atoms, 75 k-points): 12 s (bands at 9 k-points) and 17 s (bands at 60 k-points) on 4 vCPUs (Intel Xeon).", "r²SCAN+SOC single point with band energies (12 atoms, 3×3×3 k-mesh, bands at 9 k-points): 11 s on 4 vCPUs (Intel Xeon).", "Together these used 6.2 vCPU-minutes."]}}